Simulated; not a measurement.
{"material": "A free film of polar orthorhombic (Pca2₁) HfO2 with (011) faces, 8 layers of cations thick, at its crystal's own lattice, with 1 × (HCl taken up) on each face of the cell", "series": ["A free film of polar orthorhombic (Pca2₁) HfO2 with (011) faces, 8 layers of cations thick, at its crystal's own lattice, with both faces ended alike. What changes is the ending.", "A free film of HfO2 with faces that come from the fluorite cube's {110}, 8 layers of cations thick, at its crystal's own lattice, with 1 × (HCl taken up) on each face of the cell. What changes is the phase and its face.", "A free film of a compound in the phase polar orthorhombic (Pca2₁) with (011) faces, 8 layers of cations thick, at its crystal's own lattice, with 1 × (HCl taken up) on each face of the cell. What changes is the compound.", "A free film of polar orthorhombic (Pca2₁) HfO2 with (011) faces, 8 layers of cations thick, at its crystal's own lattice, with n × (HCl taken up) on each face of the cell. What changes is the number n."], "method": "Plane-wave PAW DFT in VASP 6.6.1, with static nuclei and a 600 eV cutoff, on a neutral periodic film of Hf16O32Cl2H2 with 14 Å of vacuum and a dipole correction. It was cut from the crystal's r²SCAN+rVV10 structure (indexed on a cell of 5.225, 5.015 and 5.038 Å at 90.0°, 90.0° and 90.0°), with a face of 5.225 × 7.108 Å at 90.0°. Energies are on a 2×1 k-mesh that is shifted off Γ. Levels are on a 2×2 one with Γ, which can miss a band's edge, and so are HSE06's energies, as differences from r²SCAN+rVV10's. One-shot HSE06 is HSE06's energy and levels on r²SCAN+rVV10's orbitals, without self-consistency. There is no vibrational energy, substrate or electrode. The learned potential PET-MAD, with an electrostatic term of ours, relaxed 846 arrangements of a face on 1 cut of the crystal, with the inside held, and then 47 whole films. It also relaxed 2 starts made from the forms that like films take at another thickness or strain, in a smaller cell or in a like compound. With steps from PET-MAD, r²SCAN+rVV10 relaxed 3 structures, and this is the lowest that keeps the phase. The others ended +0.19 and -0.49 eV from it. No larger cell was searched, and no other phase unless this film or a like one fell into it. Every atom was free, with no symmetry. The other functionals' values are single points on that structure and on its crystal's. By our own marks, a film keeps its phase if at most a twentieth of its middle layers' bonds break, as few are new, and as vectors they lie within 0.35 Å of the crystal's on average. A bond that moves by over 1.2 Å counts as broken.", "known_errors": ["We have no measured energy for this sort of ending.", "The crystals' ionisation energies in HSE06, one-shot or self-consistent, against 9 from photoemission on oxides and GaN: 7% off on average (our mark is 10%), and 3 are too large in size; the changes between them are 71% off (mark 50%), and 24 of 27 go the right way. This missed our marks.", "A search with twice the effort, from another seed, found a lower form, by over 0.02 J/m², in 3 of 34 films with an ending or moved ions that keep their phase. The largest gain was 0.09 J/m², or 8% of their mean surface energy.", "The records give the forms so found, but a film with no such start may have missed as much.", "With hydrogen on the faces, the levels depend on which of several nearly tied arrangements is lowest. In 33 of our first 94 watered films with several forms, those within 0.1 eV of each other differed by over 0.5 eV in the vacuum's step, and by up to 1.9 eV, or 30% of an ionisation energy.", "In PBEsol, Quantum ESPRESSO's energies for each area differ from VASP's by 1.1% on average, in 82 of our bare films.", "On average over the 348 of our bare HfO2 films that had both, one-shot HSE06 differs from self-consistent HSE06 by 0.3% in the energy for each area, +0.05 eV (+0.6%) in the ionisation energy and +0.13 eV (+2.5%) in the gap.", "Another code, our DFT code, with its own PAW files, puts the polar, antipolar and tetragonal crystals' r²SCAN+rVV10 energies over the monoclinic's within 2.1 meV per cation of VASP's, and within 3.5%."], "doubts": ["Some of these results are doubtful; see the notes after them."], "thickness_at_the_crystal's_density_nm": 1.42, "r²SCAN+rVV10_phase": "Of the 81 bonds that its middle has as cut, it has broken 0, and it has made 1 new. As vectors they lie 0.17 Å from the crystal's. The coordination there is 6.5. So it keeps its phase. It is only metastable, as another film that was found lies 0.49 eV a cell (31 meV per cation) lower in r²SCAN+rVV10, at the same lattice. Of the 81 bonds that that one's middle has as cut, it has broken 9, and it has made 8 new. As vectors they lie 0.62 Å from the crystal's. The coordination there is 6.3. So it has left its phase, as it was cut. Of the compound's crystals that we calculated, each turned and strained to fit, the nearest to its middle is tetragonal (P4₂/nmc), with the atoms a root-mean-square 0.21 Å off, and the next is cubic P-43m (the rhombohedral R3m phase before any strain), at 0.28 Å. That is no close fit.", "energies": {"about": "The film's energy over that of its crystal and the gases, for the area of its two faces, so it's their mean. The cell takes up 2 HCl, as free molecules at 0 K.", "excess_energy_J_per_m2": {"r²SCAN+rVV10": 1.058, "r²SCAN": 0.86, "PBEsol": 0.791, "LDA": 0.89, "one-shot HSE06": 0.746, "spread_as_percent_of_the_main_value": 29}, "the_compound's_usual_phase": "monoclinic (P2₁/c)", "the_film's_energy_over_that_phase's_crystal_and_the_gases_meV_per_cation": {"r²SCAN+rVV10": 351.2, "r²SCAN": 311.0, "PBEsol": 289.1, "LDA": 306.5, "one-shot HSE06": 288.0}, "its_own_crystal's_part_of_that_meV_per_cation": {"r²SCAN+rVV10": 44.8, "r²SCAN": 61.7, "PBEsol": 60.0, "LDA": 48.6, "one-shot HSE06": 71.9}, "coverage": "2.69 × (HCl taken up) per nm²", "energy_of_the_change_from_the_bare_film_eV": {"for": "each (HCl taken up)", "r²SCAN+rVV10": -2.546, "r²SCAN": -2.382, "PBEsol": -2.231, "LDA": -2.526, "one-shot HSE06": -2.282, "methods_agree_on_the_sign": "yes"}}, "r²SCAN+rVV10_stress": {"about": "The film's stress beyond its crystal's, as the mean of its two faces. It's positive where a face would shrink, and x is along the cell's first axis.", "excess_stress_N_per_m": {"xx": -1.28, "yy": 0.43, "xy": -0.09}}, "r²SCAN+rVV10_polarisation": {"the_crystal's_bound_charge_by_formal_charges": "0.91 e on each face of the cell (39 μC/cm²), positive on the bottom", "cations'_mean_shift_against_the_anions_along_x_y_and_the_normal_A": {"in_the_crystal": [0.0, 0.204, -0.203], "in_the_film's_middle": [-0.002, 0.198, -0.065]}, "about_that_shift": "The film's is the crystal's, plus the mean change in each middle cation's offset from the centre of the 8 anions that are its nearest in the unstrained crystal.", "that_shift_in_the_middle_along_the_crystal's_as_percent_of_it": 65}, "levels_eV": {"the_top's_vacuum_over_the_bottom's": {"r²SCAN+rVV10": 2.32, "r²SCAN": 2.32, "PBEsol": 2.11, "LDA": 2.1}, "about_the_edges": "Against the vacuum beside each face. The film's own edges are its last filled and first empty levels, wherever in the film they lie. The crystal's edges are those of the bulk, placed by the mean potential at the middle layers' cations, so they leave out surface states and confinement.", "the_film's_own_edges": {"r²SCAN+rVV10": {"top": {"ionisation_energy": 8.23, "electron_affinity": 5.42}, "bottom": {"ionisation_energy": 5.9, "electron_affinity": 3.1}, "gap": 2.8}, "one-shot HSE06": {"top": {"ionisation_energy": 8.91, "electron_affinity": 4.97}, "bottom": {"ionisation_energy": 6.59, "electron_affinity": 2.65}, "gap": 3.95}}, "the_crystal's_edges": {"r²SCAN+rVV10": {"top": {"ionisation_energy": 9.53, "electron_affinity": 4.52}, "bottom": {"ionisation_energy": 7.21, "electron_affinity": 2.2}, "gap": 5.01}, "one-shot HSE06": {"top": {"ionisation_energy": 10.29, "electron_affinity": 4.02}, "bottom": {"ionisation_energy": 7.97, "electron_affinity": 1.69}, "gap": 6.27}}, "change_in_the_crystal's_ionisation_energy_from_the_bare_film_as_the_faces'_mean": {"r²SCAN+rVV10": 2.02, "one-shot HSE06": 2.02, "methods_agree_on_the_sign": "yes"}}, "r²SCAN+rVV10_structure": {"about": "Coordinations are Hoppe's effective ones, with their weighted bond lengths. An anion's charge is Bader's, with its hydrogens'. A face's anions are those down to 1.2 Å under its outer layer of cations.", "space_group_within_0.05_A": "P1", "its_cut_leaves_two_like_faces": false, "the_crystal": {"coordination": 6.8, "bond_A": 2.131, "bader_charge_e": 2.66, "anions": ["4 O on 3 cations at 2.10 Å, -1.32 e", "4 O on 4 cations at 2.17 Å, -1.34 e"]}, "layers_of_cations_from_the_top": {"coordination": [5.8, 6.4, 6.6, 6.4, 6.5, 6.4, 6.9, 5.8], "bond_A": [2.133, 2.12, 2.119, 2.114, 2.119, 2.111, 2.137, 2.124], "bader_charge_e": [2.62, 2.65, 2.66, 2.66, 2.66, 2.65, 2.66, 2.59]}, "spacings_between_them_A": [1.581, 1.903, 1.704, 1.863, 1.724, 1.961, 1.456], "their_changes_from_the_crystal's_percent": [-11.0, 7.1, -4.1, 4.8, -3.0, 10.4, -18.1], "each_face's_anions_and_any_foreign_ones_inside": {"top": ["1 Cl on 1 cation at 2.37 Å, -0.64 e", "1 O on 2 cations at 2.01 Å, -1.26 e", "3 O on 3 cations at 2.08 Å, -1.29 e", "1 OH on 2 cations at 2.17 Å, -0.69 e"], "bottom": ["1 Cl on 1 cation at 2.41 Å, -0.68 e", "3 O on 3 cations at 2.10 Å, -1.30 e", "1 OH on 2 cations at 2.18 Å, -0.71 e"]}, "cell_A": [[5.225, 0.0, 0.0], [0.0, 7.108, 0.0], [0.0, 0.0, 31.0]], "fractional_positions": {"Cl": "0.5735 0.2525 0.7748; 0.9036 0.9011 0.2252", "H": "0.1675 0.9363 0.7216; 0.6536 0.6777 0.2727", "O": "0.3492 0.9540 0.7146; 0.2753 0.4998 0.7005; 0.8447 0.8873 0.6985; 0.7452 0.4598 0.6908; 0.1419 0.2140 0.6585; 0.6310 0.1474 0.6436; 0.2374 0.7518 0.6420; 0.7340 0.7071 0.6311; 0.3507 0.4680 0.5969; 0.8643 0.3932 0.5872; 0.2672 0.0042 0.5837; 0.7691 0.9653 0.5773; 0.1429 0.7202 0.5397; 0.6426 0.6539 0.5277; 0.2296 0.2525 0.5251; 0.7266 0.2151 0.5202; 0.3637 0.9673 0.4836; 0.8704 0.9063 0.4690; 0.2898 0.5042 0.4680; 0.7822 0.4658 0.4639; 0.1427 0.2208 0.4266; 0.6331 0.1481 0.4101; 0.2344 0.7554 0.4093; 0.7289 0.7175 0.4040; 0.8492 0.4056 0.3619; 0.3262 0.4704 0.3590; 0.2663 0.0126 0.3531; 0.7678 0.9632 0.3428; 0.1896 0.7341 0.3034; 0.6868 0.6232 0.3007; 0.2755 0.2438 0.2918; 0.7923 0.2406 0.2915", "Hf": "0.4673 0.2497 0.7005; 0.5376 0.7159 0.6894; 0.0298 0.4891 0.6470; 0.9589 0.9756 0.6409; 0.4634 0.7458 0.5832; 0.5295 0.2271 0.5819; 0.9710 0.4748 0.5276; 0.0284 0.9974 0.5276; 0.4766 0.2405 0.4686; 0.5404 0.7310 0.4663; 0.0349 0.5003 0.4161; 0.9666 0.9849 0.4076; 0.4695 0.7543 0.3531; 0.5468 0.2290 0.3441; 0.0393 0.4653 0.3083; 0.0370 0.0135 0.2950"}}, "notes_on_the_results": {"doubts": ["By formal charges, the crystal's polarisation and any moved ions leave over 11 μC/cm² on each face. So its energy and stress include those of the field and the changed polarisation throughout it, and aren't its faces' own.", "Any faces with which it leaves its phase are passed over, so its faces needn't be those that it has at other thicknesses.", "The bare film that its change counts from is only metastable, 0.36 J/m² over one that has left the phase, in r²SCAN+rVV10.", "No barrier towards the lower film was calculated, so this one may only rest on a shoulder on the way there."]}, "run_times": ["a crystal's r²SCAN+rVV10 relaxation in VASP, with steps from PET-MAD, 6 runs (12 atoms): 264 to 519 s each on 8 vCPUs (AMD EPYC).", "a search of the faces with the learned potential PET-MAD, 5 runs (48 to 52 atoms): 299 to 592 s each on 16 vCPUs (AMD EPYC, Intel Xeon).", "a film's r²SCAN+rVV10 relaxation in VASP, with steps from PET-MAD, 10 runs (48 to 52 atoms): 520 to 2,194 s each on 16 vCPUs (AMD EPYC, Intel Xeon).", "relaxations with the learned potential PET-MAD, 3 runs (48 to 52 atoms): 46 to 75 s each on 8 vCPUs (AMD EPYC, Intel Xeon).", "a film's single points in VASP, in r²SCAN+rVV10, r²SCAN, PBEsol and the LDA, with Bader's charges by critic2, 2 runs (48 to 52 atoms): 600 to 914 s each on 16 vCPUs (AMD EPYC, Intel Xeon).", "a film's one-shot HSE06 single point in VASP, after one in r²SCAN+rVV10, 2 runs (48 to 52 atoms): 608 to 960 s each on 16 vCPUs (Intel Xeon).", "a crystal's single points in VASP, in r²SCAN+rVV10, r²SCAN, PBEsol and the LDA, with Bader's charges by critic2, 2 runs (12 atoms): 138 to 257 s each on 8 vCPUs (AMD EPYC, Intel Xeon).", "a crystal's one-shot HSE06 single point in VASP, after one in r²SCAN+rVV10, 3 runs (12 atoms): 124 to 135 s each on 8 vCPUs (AMD EPYC, Intel Xeon).", "a crystal's r²SCAN+rVV10 relaxation in VASP, with steps from PET-MAD, 3 runs (12 to 24 atoms): 415 to 482 s each on 16 vCPUs (AMD EPYC).", "a crystal's single points in VASP, in r²SCAN+rVV10, r²SCAN, PBEsol and the LDA, with Bader's charges by critic2 (12 atoms): 176 s on 16 vCPUs (AMD EPYC).", "a film's HSE06 single point in VASP, after one in r²SCAN+rVV10 (48 atoms): 4,595 s on 32 vCPUs (AMD EPYC).", "a crystal's HSE06 single point in VASP, after one in r²SCAN+rVV10 (12 atoms): 711 s on 32 vCPUs (AMD EPYC).", "a molecule's r²SCAN+rVV10 relaxation in VASP, and its single points in the other functionals (2 atoms): 239 s on 16 vCPUs (AMD EPYC)."]}